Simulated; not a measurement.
{"formula": "CsLiCu2Cl4", "space_group": "I222", "property": "relaxed structure and formation energy", "method": {"name": "r²SCAN+rVV10", "program": "dft"}, "notes": ["A learned potential took the relaxation's first steps, and DFT finished it. No distortion of lower symmetry was looked for, except any that an order of spins or orbitals brings, so the crystal may be unstable against one.", "The hull is built from a list of measured and predicted phases of these elements, in the same method. Most of those were relaxed by a learned potential and then loosely by DFT, which in a few left the potential's cell as it was.", "In our tests the cohesive energies of 22 transition metals missed by 0.4 eV per atom on average, and a compound carries its elements' errors in proportion.", "The formation energy is relative to bcc Cs, bcc Li, fcc Cu and Cl₂ molecules.", "Our list of phases has no other structure of this formula, so none was compared.", "r²SCAN binds monovalent Cu in halides too weakly against divalent Cu and the metal, by 0.3 to 0.5 eV for each Cu atom in our tests against measurement. So it makes the real CuCl, CuBr and CuI unstable, and halides with less Cu too stable.", "r²SCAN+rVV10 puts Cu's and Ag's filled d levels too high, so such a compound's gap is typically 1 to 2 eV too narrow, and can close."], "values": {"formation_energy_eV_per_atom": -1.406, "energy_above_hull_meV_per_atom": 56, "cohesive_energy_eV_per_atom": 3.39, "band_gap_eV": 2.71, "gap_is_direct": false, "least_direct_gap_eV": 3.25, "density_g_per_cm3": 3.19, "volume_Å3_per_atom": 26.59, "magnetic_order": "none", "dimensions_of_bonding": 3, "is_polar": false, "nearest_neighbours_Å": {"Cu–Cl": 2.13, "Li–Cl": 2.37, "Cs–Cl": 3.46}, "neighbours": {"Cs": "8 Cl (4 at 3.46 and 4 at 3.48 Å)", "Li": "4 Cl at 2.37 Å [LiCl₄ tetrahedron, angles 106 to 116°]", "Cu": "2 Cl at 2.13 Å (173° apart) and 1 Cu at 2.57 Å", "Cl": "1 Cu at 2.13 Å, 1 Li at 2.37 Å and 2 Cs at 3.46 and 3.48 Å"}, "shortest_distances_of_other_pairs_Å": {"Li–Cu": 3.38}, "lowest_mixture_of_other_formulas": [{"formula": "CsCu2Cl3", "space_group": "P-1", "share_of_atoms": 0.75, "formation_energy_eV_per_atom": -1.24, "structure_is_by_analogy": true}, {"formula": "LiCl", "space_group": "Fm-3m", "share_of_atoms": 0.25, "formation_energy_eV_per_atom": -2.126, "structure_is_from": "the Materials Project"}], "energy_above_that_mixture_meV_per_atom": 56}, "structure": {"cell": {"a": 6.262, "b": 7.847, "c": 8.659}, "sites": [["Cs", "2a", 0, 0, 0], ["Li", "2c", 0, 0, 0.5], ["Cu", "4j", 0, 0.5, 0.1482], ["Cl", "8k", 0.2277, 0.1613, 0.3367]], "relaxed_in": "r²SCAN+rVV10", "before_relaxation": {"source": "a calculated one from the Alexandria database", "space_group": "I222", "cell": {"a": 6.374, "b": 8.22, "c": 9.053}, "sites": [["Cs", "2a", 0, 0, 0], ["Li", "2c", 0, 0, 0.5], ["Cu", "4j", 0, 0.5, 0.1446], ["Cl", "8k", 0.23, 0.1531, 0.3398]]}}, "notes_on_the_results": {"notes": ["The CsCu₂Cl₃ in the mixture lies 31 meV per atom below a measured form, which is in space group Cmcm (COD 7246301).", "The relaxed crystal is itself among the listed phases, one from Alexandria.", "No moments survive from a start with parallel spins.", "The band gap is indirect, from the zone-boundary point k = (0, 0, 1) to Γ. The least direct gap lies at Γ. Here k is in the reciprocal axes of the conventional cell."], "on_the_method": {"known_error": "On compounds with a large volume per atom in our tests, it missed measured formation enthalpies by 0.06 eV per atom and volumes by 1.7% on average. Its competing phases and elements may have used any of our builds. Put on one zero, their energies agreed within 0.13 meV per atom in nine of ten, but about one magnetic run in fifty ended in another state."}}, "run_times": {"relaxation_and_ground_state": ["The learned potential PET-MAD, first guess at the structure, which DFT may not use (8 atoms): 12 s on 4 vCPUs (AMD EPYC).", "r²SCAN+rVV10 single point, 2 runs (8 atoms): 25 s (192 k-points) and 32 s (45 k-points, spin-polarised) on 4 vCPUs (Intel Xeon).", "r²SCAN+rVV10 relaxation (8 atoms, 45 k-points, 5 steps): 21 s on 4 vCPUs (Intel Xeon).", "r²SCAN+rVV10 single point with band energies, 2 runs (8 atoms, 45 k-points): 18 s (bands at 8 k-points) and 24 s (bands at 51 k-points) on 4 vCPUs (Intel Xeon).", "Together these used 8.8 vCPU-minutes."]}}